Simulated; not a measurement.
{"formula": "Fe4Ga", "space_group": "I4/m", "property": "magnetocrystalline anisotropy and orbital moments", "method": {"name": "r²SCAN with spin–orbit coupling, in the projected form, by second variation, summed by tetrahedra, without the spins' canting", "program": "dft", "known_error": "On 20 ferromagnetic metals in our tests, given their measured structures and orders, it had the measured easy direction for 16 and the anisotropy constant within a factor of two for 10, but another order can reverse its sign. r²SCAN has no unique form for spins that can tilt. On 60 random magnets with small cells, in the DFT code but with smearing, older PAW data and coarser k-meshes, the spin–orbit part in its multicollinear form, which we trust less, differed from the projected form's by a median of 21%, and had the other sign for 6."}, "notes": ["The anisotropy is for 0 K, and includes the dipolar energy. We haven't tested the orbital moments against measurements.", "The remaining notes are on the crystal's structure and ground state.", "r²SCAN puts the magnetic metals Cr, Fe and Co too low in energy beside many of their compounds, so one that has been made can seem unstable, most of all where that element is among its competing phases.", "r²SCAN can give a metal moments that are too large, or that the real one lacks, and can choose the wrong order."], "caution": "The crystal's structure or ground state is in some doubt; see the notes after the results.", "values": {"anisotropy_constant_MJ_per_m3": -0.73, "anisotropy_energy_meV_per_magnetic_atom": -0.069, "easy_plane_at_right_angles_to": "c", "direction_is_clear_of_the_k_point_error": true, "field_that_turns_it_out_of_the_plane_T": 0.92, "spin_magnetisation_T": 1.99, "orbital_moments_μB": {"spins along c": {"Fe": 0.051}, "spins along a": {"Fe": 0.057}}}, "structure": {"cell": {"a": 5.58, "c": 3.917}, "sites": [["Fe", "8h", 0.2018, 0.4008, 0], ["Ga", "2a", 0, 0, 0]], "relaxed_in": "r²SCAN", "starting_structure": "a calculated one from the Alexandria database"}, "ground_state": {"method": "r²SCAN", "program": "dft", "energy_above_hull_meV_per_atom": 69, "magnetic_order": "ferromagnetic"}, "notes_on_the_results": {"notes": ["Spin–orbit coupling is added to the collinear state by second variation. In r²SCAN the spin moments within atomic spheres are Fe 2.74, Ga −0.10 μB.", "The spins lie in the plane at right angles to c. Along c they cost 0.069 meV per magnetic atom more, so K = −0.73 MJ/m³, to within about 0.02 from the k-points and how they are summed.", "In meV per magnetic atom, the energy along a less that along c is made of −0.065 from spin–orbit coupling in second variation with smearing, −0.002 from removing the smearing and −0.002 from the dipolar fields between the atoms (without a sample's shape). Half the change in each element's spin–orbit energy is Fe −0.062, Ga −0.002. That splits what two elements cause together equally between them, and would add up to the first part if second order were exact.", "Orbital moments are means over a site's atoms, projected on orthogonalised (Löwdin) atomic orbitals, in second variation, and positive where parallel to the atom's spin.", "As a magnet it has no easy axis, and so no magnetic hardness.", "The dipolar part is summed over the spin density of the run without spin–orbit coupling. It leaves out each atom's field on itself, taking an atom to be all the points that lie nearest to it.", "In its projected form, r²SCAN sees the spin density only along the direction that is being tested, so a tilt of the spins away from that direction has no exchange field. Symmetry lets the spins cant when they lie along some of these directions. The projected form leaves out the energy of that canting, which can exceed the whole anisotropy, and reverse its sign.", "The finest k-mesh has 8,000 points. The directions' energies are summed on it by tetrahedra, which have no smearing but converge more slowly with the k-mesh. The density, the spin and orbital moments and the elements' shares have a Gaussian smearing of 0.1 eV. The PAW data and the cutoff, of 561 eV, are the defaults of the DFT code.", "The remaining notes are on the crystal's structure and ground state.", "Learned potentials relaxed some other structures of this formula and put them higher, and DFT didn't calculate them, so one may still be lower."]}, "run_times": {"this_property": ["r²SCAN single point (5 atoms, 10×10×10 k-mesh, spin-polarised): 38 s on 4 vCPUs (Intel Xeon).", "NumPy and SciPy, dipolar sum over the spin density: 5 s on 4 vCPUs (Intel Xeon).", "r²SCAN single point with force-theorem magnetic anisotropy, continued from the converged state (5 atoms, 10×10×10 k-mesh, 20×20×20 k-mesh for the non-self-consistent bands, spin-polarised): 7.3 min on 4 vCPUs (Intel Xeon).", "Together these used 32 vCPU-minutes."]}}